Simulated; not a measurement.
{"formula": "RbLiMoO4", "space_group": "Cc", "property": "point defect", "of": {"defect": "O vacancy", "site_is_one_of": [["O", "4a", 0.1152, 0.0594, 0.7783], ["O", "4a", 0.2022, 0.4546, 0.2739], ["O", "4a", 0.236, 0.2118, 0.5693], ["O", "4a", 0.4243, 0.1851, 0.8661]]}, "method": {"name": "HSE06 supercell at one k-point, with the atoms held where r²SCAN left them after a search in PBEsol, and corrected for its size", "program": "VASP 6.6.1, with our DFT code for the band gap and the permittivities, and pydefect 0.10.1 for the correction", "known_error": "Seven anion vacancies' levels were 0.5 eV from measured ones on average."}, "notes": ["Charges from +2 to −2 were calculated, in a supercell of 56 atoms whose images lie 11.2 Å apart. There, at one mean-value k-point, away from Γ, VASP relaxed 15 defect structures with PBEsol, and then, with r²SCAN, the best at each charge that the defect held. A relaxation stops, often at its first step in the second functional, once it is predicted to gain under 4 meV more in the first or 8 meV in the second, and that gain is counted. One that runs out of steps may have up to 50 meV left. The size correction (after Kumagai and Oba) uses a static permittivity of 4.9 to 5.7 by axis. Of the four sites that O has, only three were calculated.", "In such a compound of Mo, HSE06's gap may be too wide as well as too narrow, and the levels' depths err with it.", "The remaining notes are on the crystal's structure and ground state.", "In a wide-gap oxide of Ti, V, Nb, Ta, Mo or W, the gap in r²SCAN is typically 0 to 15% below the measured edge of absorption, by our tests."], "caution": "Some of these results are doubtful; see the notes after them.", "values": {"host_band_gap_eV": 6.14, "stable_charges": [2, 0], "transition_levels": [{"charges": "+2/0", "above_valence_band_eV": 3.18, "below_conduction_band_eV": 2.96}]}, "structure": {"cell": {"a": 9.717, "b": 5.668, "c": 10.034, "beta": 111.07}, "sites": [["Rb", "4a", 0, 0.2187, 0], ["Li", "4a", 0.1194, 0.2407, 0.3708], ["Mo", "4a", 0.2444, 0.2499, 0.7468], ["O", "4a", 0.1152, 0.0594, 0.7783], ["O", "4a", 0.2022, 0.4546, 0.2739], ["O", "4a", 0.236, 0.2118, 0.5693], ["O", "4a", 0.4243, 0.1851, 0.8661]], "relaxed_in": "r²SCAN", "starting_structure": "a calculated one from the Materials Project"}, "ground_state": {"method": "r²SCAN", "program": "our DFT code", "energy_above_hull_meV_per_atom": 0, "magnetic_order": "none"}, "notes_on_the_results": {"notes": ["VASP then ran HSE06 on four of the defect's structures and on the perfect cell, with the atoms held. Those are the states that were stable in r²SCAN or might become so, and the hybrid hasn't tested any other charge. The valence-band top is the perfect cell's highest level, moved by r²SCAN's step from its k-point to the true top, and the gap of 6.1 eV is HSE06's by our DFT code.", "As the Fermi level rises through the gap, the defect's charge goes from +2 to 0. (+2/0) lies 3.18 eV above the valence-band top and 2.96 eV below the conduction-band bottom. It takes more than one electron at once (negative U), and there the charge +1 lies 0.25 eV higher. No negative state was found to be stable in the gap (though the crossing (0/−1) lies only 0.15 eV inside the conduction band).", "Counting from the valence-band top, the study from r²SCAN's energies, in the same gap, has (+2/0) at 3.15 eV; (0/−1) at 5.89 eV.", "At a charge of +2, one O atom nearby moves 2.8 Å, into the empty site (so that the vacancy is then on that atom's site), and then has 1 Mo at 1.73 Å and 1 Li at 2.08 Å. At a charge of 0, its nearest Mo (at first 1.77 Å away) moves about 0.05 Å outwards, and its nearest Li (at first 1.93 Å away) moves about 0.05 Å inwards.", "At a charge of −1, HSE06 leaves a force of 1.8 eV/Å, net of any in the perfect cell, on an atom of a localised state that misses being stable by 0.15 eV, so that state might gain up to some tenths of an eV by relaxing.", "It didn't settle on every site, so a lower one may have been missed.", "At a charge of +2 the vacancy has moved from the site that is named to a neighbouring one, which may be of another kind. Only the nearest neighbours are listed, so longer bonds may be left out."]}, "run_times": {"this_property": ["Our DFT code, r²SCAN single point (14 atoms, 32 k-points): 12 s on 4 vCPUs (Intel Xeon).", "Our DFT code, HSE06 single point with band energies (14 atoms, 24 k-points, bands at 2 k-points): 59 s on 16 vCPUs (Intel Xeon).", "Our DFT code, r²SCAN single point with band energies (14 atoms, 75 k-points, bands at 4 k-points): 20 s on 4 vCPUs (Intel Xeon).", "Our DFT code, r²SCAN DFPT Γ-point phonons, permittivity and Born charges with their ground state (14 atoms, 32 k-points, further k-points of its own for the field's response): 32 s on 16 vCPUs (AMD EPYC).", "pydefect, finite-size charge corrections, 17 runs: 2 to 4 s each on 4 vCPUs, summing to 46 s.", "Its runs, timed or not, include those on the perfect crystal, and the semilocal search for the defect's structures."]}}